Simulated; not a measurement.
{"formula": "C4H4N2S2", "space_group": "P2_1/c", "property": "band gap", "method": {"name": "HSE06, without phonons or spin–orbit coupling, but for the values that name the coupling", "program": "dft", "known_error": ""}, "notes": ["HSE06's band edges were sought on its k-mesh, at points where the ground state's bands lie at or near their edges, and where its own levels pointed to a narrower gap. So a place that symmetry doesn't fix is usually taken from those bands, and is only rough.", "Coordinates of k are in the reciprocal axes of the conventional cell."], "values": {"band_gap_eV": 3.28, "gap_type": "indirect", "valence_top_at": "zone-boundary point k = (0.5, 0.5, −0.5)", "conduction_bottom_at": "Γ", "least_direct_gap_eV": 3.37, "least_direct_gap_at": "near k = (0, 0.33, 0)", "band_gap_with_spin_orbit_eV": 3.28}, "structure": {"cell": {"a": 4.195, "b": 14.577, "c": 9.637, "beta": 100.91}, "sites": [["C", "4e", 0.005, 0.1222, 0.3371], ["C", "4e", 0.0635, 0.1944, 0.2461], ["C", "4e", 0.2193, 0.1752, 0.1383], ["C", "4e", 0.2665, 0.0164, 0.1981], ["H", "4e", 0.0157, 0.7367, 0.7367], ["H", "4e", 0.0843, 0.5165, 0.873], ["H", "4e", 0.2732, 0.2267, 0.065], ["H", "4e", 0.4255, 0.077, 0.0299], ["N", "4e", 0.1075, 0.0366, 0.3044], ["N", "4e", 0.3183, 0.0887, 0.1165], ["S", "4e", 0.1776, 0.6358, 0.0244], ["S", "4e", 0.3886, 0.5904, 0.6706]], "relaxed_in": "r²SCAN+rVV10", "starting_structure": "a measured one from the Crystallography Open Database"}, "ground_state": {"method": "r²SCAN+rVV10", "program": "dft", "energy_above_hull_meV_per_atom": 154, "band_gap_eV": 2.54, "magnetic_order": "none"}, "notes_on_the_results": {"notes": ["Spin–orbit coupling doesn't change the gap in r²SCAN on this structure, and so is taken not to change HSE06's."]}, "run_times": {"this_property": ["HSE06 single point with band energies (48 atoms, 20 k-points, bands at 8 k-points): 55 s on 32 vCPUs (Intel Xeon).", "r²SCAN single point (48 atoms, 16 k-points): 24 s on 4 vCPUs (Intel Xeon).", "r²SCAN single point (48 atoms, 72 k-points): 13 s on 16 vCPUs (Intel Xeon).", "r²SCAN single point with band energies, 3 runs (48 atoms, 16 k-points): from 14 s (bands at 32 k-points) to 26 s (bands at 56 k-points) on 16 vCPUs (Intel Xeon), summing to 58 s.", "r²SCAN+SOC single point with band energies (48 atoms, 16 k-points, with a search for the band edges over many further k-points): 18 s on 16 vCPUs (Intel Xeon).", "Together these used 55 vCPU-minutes.", "Of these, the runs added for a study of the band edges with spin–orbit coupling (methods run: r²SCAN, r²SCAN+SOC) used 25 vCPU-minutes.", "A calculation may also rest on runs that weren't added for it."]}}